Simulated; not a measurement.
{"formula": "Ga27As26N", "space_group": "P1", "property": "point defect", "of": {"defect": "O on As's site", "site": ["As", "1a", 0.8742, 0.5021, 0.2193]}, "method": {"name": "HSE06 supercell at one k-point, with the atoms held where r²SCAN left them after a search in PBEsol, and corrected for its size", "program": "VASP 6.6.1, with our DFT code for the band gap and the permittivities, and pydefect 0.10.1 for the correction", "known_error": "Twenty donors' levels were 0.13 eV from measured ones on average, but the eight deeper than 0.1 eV were 0.3 off and the worst 1.2."}, "notes": ["Charges from +1 to −3 were calculated, in a supercell of 108 atoms whose images lie 13.8 Å apart. There, at one mean-value k-point, away from Γ, VASP relaxed 23 defect structures with PBEsol, and then, with r²SCAN, the best at each charge that the defect held. A relaxation stops, often at its first step in the second functional, once it is predicted to gain under 4 meV more in the first or 8 meV in the second, and that gain is counted. One that runs out of steps may have up to 50 meV left. The size correction (after Kumagai and Oba) uses a static permittivity of 14.1. Of three sites it is on the one that is lowest at a charge of +1, by 0.12 and 0.21 eV in PBEsol. Its other charges were started only there, and on another site its levels may differ. Of the 26 sites that As has, only three were calculated.", "But for a few atoms, the crystal's cell is nearly 27 copies of a smaller one. The smaller cell's bands and phonon branches are folded into this one's zone, so a gap may be direct, or a state or mode lie at Γ, only by that folding.", "Only the nearest neighbours are listed, so longer bonds may be left out."], "values": {"host_band_gap_eV": 1.07, "stable_charges": [1, -1], "further_charges_may_be_stable": true, "transition_levels": [{"charges": "+1/-1", "above_valence_band_eV": 0.92, "below_conduction_band_eV": 0.15}]}, "structure": {"cell": {"a": 6.882, "b": 13.181, "c": 14.335, "alpha": 67.9, "beta": 85.42, "gamma": 85.01}, "sites": [["Ga", "1a", 0, 0, 0], ["Ga", "1a", 0.0177, 0.1609, 0.4059], ["Ga", "1a", 0.0405, 0.0774, 0.6989], ["Ga", "1a", 0.1148, 0.2237, 0.1156], ["Ga", "1a", 0.1475, 0.2975, 0.8168], ["Ga", "1a", 0.1812, 0.3713, 0.5194], ["Ga", "1a", 0.2198, 0.4449, 0.2231], ["Ga", "1a", 0.2599, 0.5225, 0.9256], ["Ga", "1a", 0.2938, 0.5942, 0.6295], ["Ga", "1a", 0.3386, 0.6636, 0.334], ["Ga", "1a", 0.3704, 0.7435, 0.0373], ["Ga", "1a", 0.4067, 0.8224, 0.7366], ["Ga", "1a", 0.4372, 0.8952, 0.4421], ["Ga", "1a", 0.482, 0.9686, 0.1477], ["Ga", "1a", 0.5194, 0.041, 0.8449], ["Ga", "1a", 0.573, 0.1292, 0.5289], ["Ga", "1a", 0.605, 0.1901, 0.2831], ["Ga", "1a", 0.6293, 0.2587, 0.9705], ["Ga", "1a", 0.6667, 0.3339, 0.6692], ["Ga", "1a", 0.7044, 0.3786, 0.3759], ["Ga", "1a", 0.7416, 0.4822, 0.0754], ["Ga", "1a", 0.7755, 0.5571, 0.7779], ["Ga", "1a", 0.8087, 0.6281, 0.4793], ["Ga", "1a", 0.8485, 0.6998, 0.1887], ["Ga", "1a", 0.8888, 0.7797, 0.8882], ["Ga", "1a", 0.9213, 0.8525, 0.5898], ["Ga", "1a", 0.9612, 0.9253, 0.2972], ["As", "1a", 0.0252, 0.804, 0.0298], ["As", "1a", 0.0615, 0.8817, 0.7291], ["As", "1a", 0.0897, 0.9627, 0.4333], ["As", "1a", 0.1371, 0.0294, 0.1391], ["As", "1a", 0.1745, 0.1032, 0.8408], ["As", "1a", 0.2103, 0.1797, 0.5378], ["As", "1a", 0.2466, 0.2488, 0.259], ["As", "1a", 0.2868, 0.3262, 0.9562], ["As", "1a", 0.3226, 0.3991, 0.6586], ["As", "1a", 0.368, 0.4664, 0.363], ["As", "1a", 0.3983, 0.5482, 0.066], ["As", "1a", 0.4342, 0.6257, 0.7666], ["As", "1a", 0.4671, 0.6983, 0.4716], ["As", "1a", 0.5096, 0.7718, 0.1768], ["As", "1a", 0.5456, 0.8452, 0.8783], ["As", "1a", 0.5833, 0.927, 0.577], ["As", "1a", 0.6216, 0.9983, 0.2883], ["As", "1a", 0.6572, 0.0671, 0.9875], ["As", "1a", 0.6947, 0.1435, 0.6832], ["As", "1a", 0.7669, 0.2855, 0.1136], ["As", "1a", 0.8032, 0.3612, 0.8104], ["As", "1a", 0.836, 0.4308, 0.5079], ["As", "1a", 0.8742, 0.5021, 0.2193], ["As", "1a", 0.9155, 0.5848, 0.917], ["As", "1a", 0.9494, 0.6567, 0.6188], ["As", "1a", 0.9932, 0.7295, 0.3248], ["N", "1a", 0.7264, 0.2146, 0.3984]], "relaxed_in": "r²SCAN", "starting_structure": "a calculated one from the Open Quantum Materials Database"}, "ground_state": {"method": "r²SCAN", "program": "our DFT code", "energy_above_hull_meV_per_atom": 28, "magnetic_order": "none"}, "notes_on_the_results": {"notes": ["VASP then ran HSE06 on four of the defect's structures and on the perfect cell, with the atoms held. Those are the states that were stable in r²SCAN or might become so, and the hybrid hasn't tested any other charge. The valence-band top is the perfect cell's highest level, moved by r²SCAN's step from its k-point to the true top, and the gap of 1.1 eV is HSE06's by our DFT code.", "As the Fermi level rises through the gap, the defect's charge goes from +1 to −1. (+1/−1) lies 0.92 eV above the valence-band top and 0.15 eV below the conduction-band bottom. It takes more than one electron at once, but there the charge 0 lies 0.05 eV higher, so near that a negative U isn't shown.", "Counting from the valence-band top, the study from r²SCAN's energies, in the same gap, has (+1/−1) at 0.80 eV.", "At a charge of +1, it has 3 Ga at 2.01 Å, where As had 4 Ga at 2.43 to 2.49 Å (of which 1 Ga is now 3.44 Å away), and lies 0.5 Å off the site. At a charge of −1, it has 3 Ga at 1.94 to 2.01 Å, where As had 4 Ga at 2.43 to 2.49 Å (of which 1 Ga is now 3.22 Å away), and lies 0.8 Å off the site, and one Ga atom has moved 1.2 Å towards the defect's site.", "The remaining notes are on the crystal's structure and ground state.", "At its size, the gap in r²SCAN is typically 20 to 40% too narrow, by our tests, and can be under half the real one."]}, "run_times": {"this_property": ["Our DFT code, r²SCAN single point (54 atoms, 12 k-points): 3.2 min on 4 vCPUs (Intel Xeon Platinum 8375C).", "Our DFT code, HSE06 single point (54 atoms, 4 k-points): 11 min on 32 vCPUs (AMD EPYC).", "Our DFT code, r²SCAN single point with band energies (54 atoms, 20 k-points, bands at 4 k-points): 61 s on 16 vCPUs (AMD EPYC).", "Our DFT code, r²SCAN DFPT Γ-point phonons, permittivity and Born charges with their ground state (54 atoms, 36 k-points, further k-points of its own for the field's response): 2.4 h on 16 vCPUs (AMD EPYC).", "pydefect, finite-size charge corrections, 30 runs: 2 to 3 s each on 4 vCPUs, summing to 63 s.", "Its runs, timed or not, include those on the perfect crystal, and the semilocal search for the defect's structures."]}}